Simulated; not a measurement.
{"formula": "Rb6I5Br", "space_group": "C2/m", "property": "orbital make-up of the electronic states", "method": {"name": "r²SCAN+rVV10, with Löwdin's projections of the states", "program": "our DFT code", "known_error": "In our tests on 61 crystals, our DFT code and VASP agreed within 0.05 eV on a centre and 1 point on a share nine times in ten, but another choice of orbitals often changes a share by 10 to 60% of itself, and typically moves a centre by 0.1 eV, or by 0.3 for an early metal's d and 0.7 for a metal's p."}, "notes": ["Our DFT code projects the states on free atoms' orbitals, made orthogonal by Löwdin's method, and our own script averages over energy, so counts and shares are approximate.", "A shell's centre is the mean energy of the middle 80% of its filled states, over all its element's atoms, and its marks are the means around their 10% and 90% points. Its count includes its share of the bonds, so a formally empty shell has one too.", "Energies are from the valence-band top, and states are counted down to −17 eV. A shell may have gaps between its marks, so its centre is a mean and needn't be a level. Weight in a distant band can pull a mark far out, and the centre too.", "The shares of the highest filled and the lowest empty state are means over any states that are degenerate with them. Those within 0.3 eV can differ, since a flatter band nearby can outweigh that state.", "These states are calculated without spin–orbit coupling, which would split Br 4p, I 5p and Rb 4p.", "The remaining notes are on the crystal's structure and ground state.", "The gap of a halide in r²SCAN+rVV10 is typically 25 to 35% too narrow, by our tests.", "With spin–orbit coupling a gap in r²SCAN+rVV10 is usually too narrow, so it needn't be nearer the real one than the gap without."], "caution": "Some of these results are doubtful; see the notes after them.", "structure": {"cell": {"a": 8.855, "b": 15.332, "c": 8.851, "beta": 109.5}, "sites": [["Rb", "4i", 0.2603, 0, 0.7456], ["Rb", "8j", 0.2418, 0.339, 0.7429], ["I", "2a", 0, 0, 0], ["I", "4g", 0, 0.3293, 0], ["I", "4h", 0, 0.1659, 0.5], ["Br", "2d", 0, 0.5, 0.5]], "relaxed_in": "r²SCAN+rVV10", "starting_structure": "a calculated one from the Alexandria database"}, "values": {"filled_shells": {"Rb 4p": {"electrons_per_atom": 6.0, "centre_eV": -9.35, "lower_mark_eV": -9.5, "upper_mark_eV": -9.2}, "I 5p": {"electrons_per_atom": 5.8, "centre_eV": -0.43, "lower_mark_eV": -0.9, "upper_mark_eV": -0.2}, "Br 4p": {"electrons_per_atom": 5.8, "centre_eV": -0.92, "lower_mark_eV": -1.1, "upper_mark_eV": -0.6}}, "shares_within_0.3_eV_of_the_valence_band_top_percent": {"I 5p": 98, "Br 4p": 1, "the rest": 2}, "shares_within_0.3_eV_of_the_conduction_band_bottom_percent": {"I 5p": 2, "the rest": 98}, "shares_of_the_highest_filled_state_percent": {"I 5p": 97, "Br 4p": 2, "the rest": 1}, "shares_of_the_lowest_empty_state_percent": {"the rest": 100}}, "ground_state": {"method": "r²SCAN+rVV10", "program": "our DFT code", "energy_above_hull_meV_per_atom": 4, "magnetic_order": "none"}, "notes_on_the_results": {"notes": ["The highest energy at which Rb 4p holds most of the states is −9.07 eV, and the next band begins 7.85 eV above that.", "The rest of the states lies in shells that aren't named, such as most elements' outer s, or in no orbital, as between the atoms. At the conduction-band bottom it is so large that the named shells are a poor description. Most metals' empty p shells aren't projected on, so their neighbours' counts and shares take in part of that weight."]}, "run_times": {"this_property": ["Our DFT code, r²SCAN+rVV10 single point with density of states (12 atoms, 48 k-points, 448-point k-mesh for the density of states): 29 s on 16 vCPUs (AMD EPYC)."]}}